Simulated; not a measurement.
{"formula": "MoC", "space_group": "P6_3/mmc", "property": "relaxed structure and ground state", "method": {"name": "vdW-DF3-opt2", "program": "VASP 6.6.1", "in_general": "The crystal is relaxed with density functional theory in VASP, a plane-wave PAW code, using vdW-DF3-opt2, a nonlocal van der Waals functional, with spin. DFT starts from a learned potential's guess (PET-MAD or PET-OMat) where that lies near the starting structure, and from the starting structure too where the guess goes far. A few collinear magnetic orders are tried wherever a moment survives, and the relaxation keeps the starting symmetry unless such an order lowers it. All this is at 0 K, for perfectly ordered crystals, without zero-point energy, spin–orbit coupling or a Hubbard U. VASP gives the energies, forces and stresses, and our own optimiser moves the atoms and the cell, with the stress corrected for the finite cutoff."}, "values": {"volume_Å3_per_atom": 10.41, "density_g_per_cm3": 8.61, "formation_energy_eV_per_atom": 0.005, "band_gap_eV": 0.0, "magnetic_order": "none"}, "structure": {"cell": {"a": 3.001, "c": 10.673}, "sites": [["Mo", "4f", "1/3", "2/3", 0.6201], ["C", "2a", 0, 0, 0], ["C", "2c", "1/3", "2/3", 0.25]], "relaxed_in": "vdW-DF3-opt2", "starting_structure": "a calculated one from the Materials Project", "before_relaxation": {"space_group": "P6_3/mmc", "cell": {"a": 2.993, "c": 10.93}, "sites": [["Mo", "4f", "1/3", "2/3", 0.6212], ["C", "2a", 0, 0, 0], ["C", "2c", "1/3", "2/3", 0.25]]}}, "notes_on_the_results": {"notes": ["Relaxed MoC: space group P6_3/mmc, 8 atoms in the primitive cell, 10.41 Å³ per atom, 8.61 g/cm³", "Neighbours: Mo has 6 C (3 at 2.16 and 3 at 2.22 Å) and 10 Mo (1 at 2.77, 6 at 3.00 and 3 at 3.09 Å) [MoC₆ octahedron, angles 85 to 93°]. C1 has 6 Mo at 2.16 Å. C2 has 6 Mo at 2.22 Å.", "DFT ends in this structure both from the starting structure and from a learned potential's guess.", "Formation energy: 0.005 eV per atom, from bcc Mo (space group Im-3m) and graphite (space group P6_3/mmc).", "Magnetism: no moments. No lower state came from starting with parallel spins.", "Band gap (vdW-DF3-opt2): none, so it is a metal. The density of states at the Fermi level, averaged over about 0.1 eV, is 0.69 per eV per atom."]}, "run_times": {"this_calculation": ["The learned potential PET-MAD, first guess at the structure, which DFT may not use (8 atoms): 12 s on 4 vCPUs (AMD EPYC).", "VASP, vdW-DF3-opt2 single point, 5 runs (8 atoms): from 37 s (72 k-points, spin-polarised, light settings) to 79 s (676 k-points) on 16 vCPUs, summing to 4.4 min.", "The learned potential PET-OMat, finite-difference Hessian to precondition DFT's relaxation, 3 runs (8 atoms): 9 to 12 s each on 4 vCPUs (AMD EPYC), summing to 32 s.", "VASP, vdW-DF3-opt2 relaxation, 3 runs (8 atoms): from 1.8 min (98 k-points, 3 steps) to 3.4 min (300 k-points, 6 steps) on 16 vCPUs, summing to 8.3 min.", "VASP, vdW-DF3-opt2 single point with band energies (8 atoms, 676 k-points, bands at 124 k-points): 7.5 min on 16 vCPUs (Intel Xeon).", "Together these used 5.4 vCPU-hours."]}}